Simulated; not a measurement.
{"formula": "Ag2B2SeS3", "space_group": "C2", "property": "Pockels effect", "method": {"name": "r²SCAN perturbation theory for χ⁽²⁾, the Raman tensors, the Born charges and the vibrations at Γ, in a clamped cell at 0 K and at low optical frequency", "program": "The DFT code, with our own scripts for combining those by Veithen, Gonze and Ghosez's formula", "known_error": "In our tests on ten bulk crystals with gaps over 1.5 eV in r²SCAN, a main entry was typically 16% from the measured one and 0.6 to 1.3 times it, but three or four times off against films of AlN and GaN, and other entries were rougher."}, "notes": ["r is in Voigt's notation, with x along a, y along b and z normal to both. Symmetry gives the entries that aren't listed, and all change sign in the inverted crystal.", "Each largest value is over all polarisations of the light and directions of the field. The field's sense, which isn't given, is the one that makes r positive, and its parts' signs follow that.", "A field E changes the refractive index n by −n³rE/2.", "The electrons' and the ions' parts are given for the six largest entries only.", "The remaining notes are on the crystal's structure and ground state.", "r²SCAN puts Cu's and Ag's filled d levels too high, so such a compound's gap is typically 0.6 to 1.1 eV too narrow, and can close."], "structure": {"cell": {"a": 10.075, "b": 5.472, "c": 5.699, "beta": 121.21}, "sites": [["Ag", "4c", 0.1391, 0, 0.8991], ["B", "4c", 0.1289, 0.463, 0.3893], ["Se", "2a", 0, 0.6348, 0], ["S", "2b", 0, 0.296, 0.5], ["S", "4c", 0.2593, 0.2235, 0.3529]], "relaxed_in": "r²SCAN", "starting_structure": "a guess, made by putting other elements into a known structure and scaling its cell"}, "values": {"largest_r_pm_per_V": 2.36, "largest_n3r_pm_per_V": 51.2, "largest_n3r_over_the_permittivity_along_the_field_pm_per_V": 5.1, "of_the_largest_r": {"light_polarised": "at θ = 26° from z and φ = 52° from x", "field": "at θ = 62° from z and φ = 84° from x", "electrons_part_pm_per_V": 1.87, "ions_part_pm_per_V": 0.49, "clamped_permittivity_along_the_field": 10.1, "vibrations_that_give_most": [{"frequency_cm-1": 122, "part_pm_per_V": 0.35, "kinetic_energy": "50% on Ag, 27% on S and 17% on Se"}, {"frequency_cm-1": 537, "part_pm_per_V": 0.16, "kinetic_energy": "89% on B"}]}, "of_the_largest_n3r": {"light_polarised": "at θ = 16° from z and φ = 39° from x", "field": "at θ = 76° from z and φ = 86° from x", "refractive_index": 2.797, "r_pm_per_V": 2.34, "electrons_part_pm_per_V": 1.71, "ions_part_pm_per_V": 0.63, "vibrations_that_give_most": [{"frequency_cm-1": 122, "part_pm_per_V": 0.44, "kinetic_energy": "50% on Ag, 27% on S and 17% on Se"}, {"frequency_cm-1": 537, "part_pm_per_V": 0.19, "kinetic_energy": "89% on B"}]}, "of_the_largest_n3r_over_the_permittivity": {"light_polarised": "at θ = 13° from z and φ = 0° from x", "field": "along b", "refractive_index": 2.8, "r_pm_per_V": 2.33, "electrons_part_pm_per_V": 1.64, "ions_part_pm_per_V": 0.69, "clamped_permittivity_along_the_field": 10.0, "vibrations_that_give_most": [{"frequency_cm-1": 122, "part_pm_per_V": 0.47, "kinetic_energy": "50% on Ag, 27% on S and 17% on Se"}, {"frequency_cm-1": 537, "part_pm_per_V": 0.21, "kinetic_energy": "89% on B"}]}, "r_pm_per_V": {"r32": -2.05, "r61": 1.53, "r12": 1.51, "r43": -1.41, "r63": -1.28, "r52": -1.06, "r41": -0.83, "r22": -0.07}, "electrons_parts_pm_per_V": {"r32": -1.47, "r61": 0.81, "r12": 0.86, "r43": -1.57, "r63": -0.73, "r52": -0.66}, "ions_parts_pm_per_V": {"r32": -0.58, "r61": 0.72, "r12": 0.65, "r43": 0.16, "r63": -0.55, "r52": -0.4}, "refractive_indices_for_light_polarised": {"at θ = 81° from z and φ = 0° from x": 2.614, "along b": 2.724, "at θ = 9° from z and φ = 180° from x": 2.832}}, "ground_state": {"method": "r²SCAN", "program": "dft", "energy_above_hull_meV_per_atom": 83, "magnetic_order": "none"}, "notes_on_the_results": {"notes": ["The electrons' response keeps r²SCAN's own gap, which is about 2.3 eV on its k-mesh, though a mesh can miss the band edges. The cell is clamped, as above its acoustic resonances, so the part that a piezoelectric strain adds is left out."]}, "run_times": {"this_property": ["r²SCAN DFPT Raman tensors and χ⁽²⁾ with their ground state (8 atoms, 100 k-points, 6×6×6 k-mesh for the density and further k-points of its own for the field's response): 1.8 min on 16 vCPUs (AMD EPYC).", "r²SCAN DFPT Γ-point phonons, permittivity and Born charges with their ground state (8 atoms, 120 k-points, further k-points of its own for the field's response): 37 s on 16 vCPUs (AMD EPYC).", "Together these used 39 vCPU-minutes."]}}